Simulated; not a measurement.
{"formula": "ScSe", "space_group": "P6_3/mmc", "property": "relaxed structure and formation energy", "method": {"name": "r²SCAN", "program": "dft", "known_error": "On compounds other than oxides and halides in our tests, it missed measured formation enthalpies by 0.06 eV per atom and volumes by 1.6% on average. Its competing phases and elements may have used any of our builds. Put on one zero, their energies agreed within 0.13 meV per atom in nine of ten, but about one magnetic run in fifty ended in another state."}, "notes": ["A learned potential took the relaxation's first steps, and DFT finished it. No distortion of lower symmetry was looked for, except any that an order of spins or orbitals brings, so the crystal may be unstable against one.", "The hull is built from a list of measured and predicted phases of these elements, in the same method. Most of those were relaxed by a learned potential and then loosely by DFT, which in a few left the potential's cell as it was.", "In our tests the cohesive energies of 22 transition metals missed by 0.4 eV per atom on average, and a compound carries its elements' errors in proportion.", "The states at the Fermi level are averaged over about 0.1 eV.", "The formation energy is relative to hcp Sc (ferromagnetic in r²SCAN, unlike the real metal; the moments lower that metal by about 40 meV per Sc atom) and trigonal Se."], "caution": "Some of these results are doubtful; see the notes after them.", "values": {"formation_energy_eV_per_atom": -1.732, "energy_above_hull_meV_per_atom": 103, "cohesive_energy_eV_per_atom": 5.01, "band_gap_eV": 0.0, "states_at_fermi_level_per_eV_per_atom": 0.27, "unenhanced_sommerfeld_coefficient_mJ_per_K2_per_mol_of_atoms": 0.63, "density_g_per_cm3": 4.97, "volume_Å3_per_atom": 20.69, "magnetic_order": "antiferromagnetic", "kind_of_order_is_decided_in_this_method": true, "net_moment_μB_per_formula_unit": 0.0, "dimensions_of_bonding": 3, "is_polar": false, "nearest_neighbours_Å": {"Sc–Se": 2.76}, "neighbours": {"Sc": "6 Se at 2.76 Å [ScSe₆ trigonal prism]", "Se": "6 Sc at 2.76 Å"}, "shortest_distances_of_other_pairs_Å": {"Sc–Sc": 3.72}, "lowest_mixture_of_other_formulas": [{"formula": "Sc5Se6", "space_group": "C2/m", "share_of_atoms": 0.688, "formation_energy_eV_per_atom": -1.941, "structure_is_from": "Alexandria"}, {"formula": "Sc3Se2", "space_group": "Pnma", "share_of_atoms": 0.312, "formation_energy_eV_per_atom": -1.449, "structure_is_from": "Alexandria"}], "energy_above_that_mixture_meV_per_atom": 55}, "measured": ["Measured on ScSe (Fm-3m): volume 20.09 Å³/atom (diffraction)."], "structure": {"cell": {"a": 3.718, "c": 6.914}, "sites": [["Sc", "2c", "1/3", "2/3", 0.25], ["Se", "2a", 0, 0, 0]], "relaxed_in": "r²SCAN", "before_relaxation": {"source": "a calculated one from the Alexandria database", "space_group": "P6_3/mmc", "cell": {"a": 3.747, "c": 6.821}, "sites": [["Sc", "2c", "1/3", "2/3", 0.25], ["Se", "2a", 0, 0, 0]]}}, "notes_on_the_results": {"notes": ["Through its 6 Se, Sc shares edges with 12 Sc, and corners with 6 Sc (Sc–Se–Sc 180°).", "The crystal lies 103 meV per atom above another structure of this formula, one built by analogy with a form of ScTe, in space group P6_3/mmc too but with its atoms arranged differently. That structure has a formation energy of −1.836 eV per atom and 20.4 Å³ per atom, and is listed with 8 atoms in its primitive cell. On its own mesh of k-points, that structure's gap is zero in r²SCAN.", "Another structure of this formula, a measured one (COD 1537916) in space group Fm-3m, lies 70 meV per atom below the crystal.", "Only some starts reach its moments, and DFT often gives such a metal moments that the real one lacks, so this one's may not be real.", "It has no gap, as the valence and conduction bands overlap, by at least 0.65 eV."]}, "run_times": {"relaxation_and_ground_state": ["The learned potential PET-MAD, first guess at the structure, which DFT may not use (4 atoms): 13 s on 4 vCPUs (AMD EPYC).", "r²SCAN single point, 10 runs: from 5 s (4 atoms, 500 k-points, light settings) to 22 s (8 atoms, 250 k-points, spin-polarised, light settings) on 4 vCPUs (AMD EPYC), summing to 96 s.", "r²SCAN single point (8 atoms, 300 k-points, spin-polarised, light settings): 10 s on 16 vCPUs (AMD EPYC).", "r²SCAN relaxation, 3 runs (4 atoms, 600 k-points, spin-polarised, 4 steps): 14 to 21 s each on 4 vCPUs (AMD EPYC), summing to 49 s.", "r²SCAN relaxation, 2 runs (4 atoms, 3,240 k-points): 9 s (3 steps) and 22 s (spin-polarised, 4 steps) on 16 vCPUs (AMD EPYC).", "r²SCAN single point with band energies, 2 runs (4 atoms, 3,240 k-points, spin-polarised): 17 s (bands at 216 k-points) and 22 s (bands at 621 k-points) on 16 vCPUs (AMD EPYC).", "r²SCAN single point with band energies, 2 runs (4 atoms, 3,240 k-points, spin-polarised): 25 s (bands at 23 k-points) and 53 s (bands at 6 k-points) on 4 vCPUs (AMD EPYC).", "Together these used 37 vCPU-minutes."]}}